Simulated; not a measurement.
{"title": "the first reaction of H• near the Si–N back bond (to *NH) of (*N)₂(*NH)SiF, on β-Si₃N₄(0001) with 6.0 F and 6.0 NH per nm²", "sort": "an etchant's first reaction at a bond", "process": "chemical etching, by neutral molecules or atoms in a vacuum, with no ions, light or solvent", "equation": "the surface + H(g) → H (on the site's own Si85), with the surface's N79–Si85 parted", "notation": "A star marks an atom that is bound to the rest of the solid, a dot a dangling bond, and (g) one molecule or atom in the gas.", "surface": "β-Si₃N₄(0001) with 6.0 F and 6.0 NH per nm².", "molecules": ["H, hydrogen atom"], "method": {"slab": "The slab was cut from the bulk crystal, with five atomic planes. Its lowest layers are held at the bulk's places, and their cut bonds are capped with H. Its top was annealed with the learned potential PET-MAD-S 1.6, and r²SCAN+rVV10 then chose among several forms. For this record DFT relaxed all but the 60 held atoms of the slab's 141 (Si₄₅N₆₀H₂₇F₉), in a periodic cell of 13.16 by 13.16 Å at 120° (1.50 nm²) that is 22.5 Å high. The cell's sides and the held atoms' places were set beforehand, with our DFT code, another plane-wave PAW code.", "dft": "Plane-wave PAW DFT in VASP 6.6.1, with a cutoff of 500 eV, the Γ point alone, Gaussian smearing of 0.01 eV and a dipole correction. Each gas is one molecule in a box, at the same cutoff. The PAW datasets are VASP's F_GW_new, H_GW, N_GW_new and Si, whose projectors are applied in real space on slabs. Structures were converged on r²SCAN+rVV10's own forces, to 0.03 eV/Å unless a doubt says otherwise, by our optimiser, in which a learned potential only chooses the next point. Each energy is then a single point from a fresh start, with its total moment held at a whole number. Where a closed shell on a slab had orbitals that polarise easily, or a narrow gap, a start with opposed moments was tried too, and a triplet if that won, if the gap was narrow or, in r²SCAN+rVV10, if one atom had filled and empty levels close together. A molecule with a small gap was tried at other total moments. Other methods began from r²SCAN+rVV10's moments, and on a slab kept an open shell's total. The lowest state is given, and that search can miss a lower one. The values in HSE06-D3(BJ), rev-vdW-DF2 and RPBE are such single points on r²SCAN+rVV10's structures, and not those methods' own minima or saddles. RPBE has no dispersion term, so can put a state that dispersion binds, as it does a large adsorbed molecule, far too high. Short launches in RPBE start each run, seed its spins, and print the charges of r²SCAN+rVV10's orbitals, which they then hold still. Their energies and forces, of which VASP can warn, aren't used. HSE06's exact exchange is on VASP's coarser grid (PRECFOCK = Fast), which by an estimate puts about 1% of such cases off by 0.02 to 0.05 eV, or over 10% of a small value.", "search": "Paths were searched with the potential PET-MAD (PET-MAD-S 1.6, learned from r²SCAN without spin), with D3(BJ) added. From 2 choices of reacting atoms it relaxed 80 poses with the bonds half made, tried to climb from 2 of them to saddles, and drove the bonds from 26 other starts, and found 2 paths, repeats included. The choices were of these sorts: at the reacting atom; at its neighbour. 2 of the lowest paths were then tried in DFT. The record gives one that runs downhill from the gas if there is one, and otherwise the lowest, preferring those without side reactions. Each saddle has a negative curvature in DFT, and was followed down on both sides. A lower path, or another reaction altogether, may exist. Any barrier between the gas and the path's start wasn't searched for in DFT. Beside those counts, a second search from 22 new starts, with another learned potential, offered DFT one further path. The path that is given came from it. Paths that begin after some other reaction were refused.", "clusters": "A value “on a cluster” is the slab's in HSE06-D3(BJ), plus the named method's less HSE06-D3(BJ)'s on H11FN3Si3, which is cut from each structure around the reacting atoms, with H on its 9 cut bonds. A gas is its own cluster. Those runs are PySCF's, all-electron and scalar-relativistic (X2C), with density fitting and no counterpoise correction. The functionals are in x2c-TZVPPall with added diffuse functions, and the VV10 and rVV10 terms are evaluated on densities that were converged without them. CCSD(T) is on restricted Hartree–Fock orbitals in x2c-TZVPPall, with a frozen core, and without the empty natural orbitals that MP2 and HSE06 hardly fill. MP2 adds those orbitals and the step to x2c-QZVPPall with diffuse functions, without extrapolating. Whatever the cluster leaves out, such as most of a molecule's binding by dispersion, stays the hybrid's. As a test of the cut, the change from r²SCAN+rVV10 to HSE06-D3(BJ) in the barrier differs by 0.08 eV between cluster and slab, or 6% of that value. In six steps of deposition, ωB97M-V's values on a cluster lay a mean 0.07 eV (6%) from its values on the whole slab in our DFT code, mostly binding more, and 0.19 eV (25%) for one adsorption.", "zero_point_terms": "They are harmonic, from the vibrations of 7 atoms at and around the reacting bonds, with all the others held. DFT's are from central differences of 0.03 Å, which soften the turning of an X–H, so that a free H₂'s or HF's reads up to about 200i cm⁻¹. "}, "known_errors": ["For five abstractions of H from silanes and germane by H or Br atoms in the gas, whose measured activation energies are 0.03 to 0.22 eV, r²SCAN+rVV10 and HSE06-D3(BJ) gave no barrier, and CCSD(T) on r²SCAN+rVV10's paths was 67% too low, so all missed our mark. The highest step of one atom's removal didn't predict the measured activation energies of eight whole etches of Si and SiO₂, and missed our mark. Three of those, all by halogens or their atoms, had a stage for which no path to a stable product was found, and the other five were off by 0.8 eV on average (about 80%). These checks, and any counts of repeated searches, are from calculations in our DFT code, another code. The quickest 26 of 28 steps that were searched afresh in both codes had the same sort of outcome, though in one a search found only a part of the path. Their r²SCAN+rVV10 barriers and other energies differed by a mean 0.018 eV (under 2%), and by at most 0.05 eV but for two reaction energies (0.13 and 0.28 eV), whose searches probably found different products. The other 2 weren't compared.", "In a random 44 steps with a whole barrier, a harder search from another seed moved that by a mean 0.04 eV (3%), and lowered no highest saddle by over 0.05 eV, but in two it found only a barrier 0.3 or 0.5 eV (5 or 48%) higher. Of eight with a partial or stray path, it lowered one by 1.05 eV (75% of those barriers' mean). Of 11 with no barrier, it gave a saddle in one. ", "Energies are electronic ones, extrapolated to no smearing, with no zero-point, thermal or entropy terms and no spin–orbit coupling. They hold for this slab and coverage, and the slab's size wasn't varied for this case.", "Only this bond was searched, so the etchant may react more easily at another. "], "doubts": ["Semilocal DFT spreads an unpaired electron too widely, which usually lowers a radical's barriers, and can remove them.", "Some of these results are doubtful; see the notes after them."], "reacting_bonds": {"mechanism_searched": "A search for the cleavage of just this bond found no path from the whole etchant and surface. So this one asked only for the radical's binding to either of its atoms, and the equation tells what followed.", "how_the_search_began": "at the reacting atom", "bonds_to_form": ["Si85–H142"]}, "outcome": "One saddle was found on the path.", "values": [{"quantity": "barrier", "definition": "The energy of the saddle less that of the adsorbed complex. The path itself starts 0.11 eV above the latter, and no barrier between those two was calculated.", "eV": {"r²SCAN+rVV10": 1.32, "CCSD(T) on a cluster": 1.85, "HSE06-D3(BJ)": 1.67, "rev-vdW-DF2": 0.97, "RPBE": 1.01, "ωB97M-V on a cluster": 1.77}, "agreement": "The slab's 3 methods with dispersion span 0.70 eV, or 53% of r²SCAN+rVV10's value.", "zero_point_term_to_add_eV": {"r²SCAN+rVV10": 0.14}}, {"quantity": "saddle's energy from the gas", "definition": "The energy of the saddle less that of the reactants apart. It's negative where the saddle lies below the gas's level.", "eV": {"r²SCAN+rVV10": 1.21, "CCSD(T) on a cluster": 1.83, "HSE06-D3(BJ)": 1.64, "rev-vdW-DF2": 0.88, "RPBE": 1.14, "ωB97M-V on a cluster": 1.77}, "agreement": "The slab's 3 methods with dispersion agree on the sign, and span 0.76 eV, or 63% of r²SCAN+rVV10's value. RPBE, without dispersion, has the same sign as r²SCAN+rVV10.", "zero_point_term_to_add_eV": {"r²SCAN+rVV10": 0.19}}, {"quantity": "reverse barrier", "definition": "The energy of the saddle less that of the path's end.", "eV": {"r²SCAN+rVV10": 0.14, "CCSD(T) on a cluster": 0.42, "HSE06-D3(BJ)": 0.29, "rev-vdW-DF2": -0.02, "RPBE": 0.14, "ωB97M-V on a cluster": 0.41}, "agreement": "The slab's 3 methods with dispersion lie on both sides of zero, and span 0.31 eV, or 221% of r²SCAN+rVV10's value.", "zero_point_term_to_add_eV": {"r²SCAN+rVV10": -0.01}}, {"quantity": "largest rise", "definition": "Each method's own largest rise from one state to a later one, between the reactants and the products, among the states that it calculated. In r²SCAN+rVV10 it's from the adsorbed complex to the saddle.", "eV": {"r²SCAN+rVV10": 1.32, "CCSD(T) on a cluster": 1.85, "HSE06-D3(BJ)": 1.67, "rev-vdW-DF2": 0.99, "RPBE": 1.14, "ωB97M-V on a cluster": 1.77}, "agreement": "The slab's 3 methods with dispersion span 0.68 eV, or 52% of r²SCAN+rVV10's value.", "zero_point_term_to_add_eV": {"r²SCAN+rVV10": 0.14}}, {"quantity": "adsorption energy", "definition": "The energy of the adsorbed complex less that of the reactants apart. It's negative where the gas binds, before it reacts. Only places near the reacting sites were searched.", "eV": {"r²SCAN+rVV10": -0.1, "CCSD(T) on a cluster": -0.02, "HSE06-D3(BJ)": -0.03, "rev-vdW-DF2": -0.09, "RPBE": 0.13, "ωB97M-V on a cluster": 0.0}, "agreement": "The slab's 3 methods with dispersion agree on the sign, and span 0.07 eV. RPBE, without dispersion, has the opposite sign to r²SCAN+rVV10.", "zero_point_term_to_add_eV": {"r²SCAN+rVV10": 0.05}}, {"quantity": "reaction energy", "definition": "The energy of the path's end less that of the reactants apart. It's negative where the step releases energy. The product is the minimum in which this path ends, and may not be the lowest.", "eV": {"r²SCAN+rVV10": 1.07, "CCSD(T) on a cluster": 1.4, "HSE06-D3(BJ)": 1.35, "rev-vdW-DF2": 0.91, "RPBE": 1.0, "ωB97M-V on a cluster": 1.36}, "agreement": "The slab's 3 methods with dispersion agree on the sign, and span 0.44 eV, or 41% of r²SCAN+rVV10's value. RPBE, without dispersion, has the same sign as r²SCAN+rVV10.", "zero_point_term_to_add_eV": {"r²SCAN+rVV10": 0.2}}], "rate_constants": {"about": "log₁₀ of rates in s⁻¹ over one saddle at one site, by harmonic transition-state theory. Each takes its method's energies, and r²SCAN+rVV10's quantum vibrations of the atoms that the zero-point terms cover, with those under 50 cm⁻¹ raised to that. The spread is that of the methods with dispersion. It isn't the whole error, since tunnelling, other paths, anharmonic motion and the other atoms' entropy are left out. None is given where a barrier is too low for the theory, or from a molecule that the method binds by under 3kT. They haven't been checked against measurements, and aren't rates of growth or etching.", "tables": [{"of": "From the gas over the saddle. It's for a free site and an ideal gas at 1 Torr, and holds while adsorbed molecules mostly desorb again. None is given where they would mostly fill the site.", "rates": [{"celsius": 25, "log10_per_second": {"r²SCAN+rVV10": -18.5, "CCSD(T) on a cluster": -28.9, "HSE06-D3(BJ)": -25.7, "rev-vdW-DF2": -12.9, "RPBE": -17.3, "ωB97M-V on a cluster": -27.9}, "spread_in_decades": 16.0}, {"celsius": 250, "log10_per_second": {"r²SCAN+rVV10": -8.7, "CCSD(T) on a cluster": -14.6, "HSE06-D3(BJ)": -12.7, "rev-vdW-DF2": -5.5, "RPBE": -8.0, "ωB97M-V on a cluster": -14.0}, "spread_in_decades": 9.1}, {"celsius": 600, "log10_per_second": {"r²SCAN+rVV10": -3.5, "CCSD(T) on a cluster": -7.0, "HSE06-D3(BJ)": -5.9, "rev-vdW-DF2": -1.6, "RPBE": -3.1, "ωB97M-V on a cluster": -6.7}, "spread_in_decades": 5.4}]}, {"of": "Backwards from the path's end over the saddle.", "rates": [{"celsius": 25, "log10_per_second": {"r²SCAN+rVV10": 10.3, "CCSD(T) on a cluster": 5.5, "HSE06-D3(BJ)": 7.8, "rev-vdW-DF2": null, "RPBE": 10.2, "ωB97M-V on a cluster": 5.7}}, {"celsius": 250, "log10_per_second": {"r²SCAN+rVV10": 11.2, "CCSD(T) on a cluster": 8.5, "HSE06-D3(BJ)": 9.8, "rev-vdW-DF2": null, "RPBE": 11.2, "ωB97M-V on a cluster": 8.7}}, {"celsius": 600, "log10_per_second": {"r²SCAN+rVV10": 11.8, "CCSD(T) on a cluster": 10.1, "HSE06-D3(BJ)": 10.9, "rev-vdW-DF2": null, "RPBE": 11.7, "ωB97M-V on a cluster": 10.2}}]}]}, "notes": ["Where two minima follow each other on the path, the saddle between them wasn't located. They can differ in conformation or in bonding."], "states": {"about": "All of these are r²SCAN+rVV10's, unless a key names another method. An atom's number is its place in the cell, and a bonded neighbour is any atom within about 1.3 times the sum of the covalent radii, which at a saddle can be a mere contact. Energies count from the surface before the step, with any arriving gas far away. An imaginary wavenumber is from DFT's curvature along a direction that the optimiser's model gave, so its size is roughly a lower limit. Stiff vibrations are the harmonic ones above 1300 cm⁻¹, of the atoms around the reacting bonds alone. An atom's moment is that within its Voronoi cell. A slab's gap and edges are those of the whole thin slab at its k-points, surface states and underside included, so they aren't the material's own. The dipole is the whole cell's, and is positive where its positive end is on top. Bader's charges are from VASP's smooth valence density, in basins that critic2 found, and in tests lay up to 0.23 e from those of our DFT code (about 6% of Si's, and 10% of H's). ", "in_order": [{"state": "the surface before the step", "is": "a minimum", "stiff_vibrations_per_cm": [3535], "bonded_neighbours_Å": {"Si85": "F133 1.60, N99 1.69, N94 1.71, N79 1.72"}, "bader_charges_e": {"Si85": 3.15}, "gap_eV": {"r²SCAN+rVV10": 4.59, "HSE06-D3(BJ)": 5.01}, "band_edges_from_the_vacuum_eV": {"r²SCAN+rVV10": {"highest_filled": -6.26, "lowest_empty": -1.67}, "HSE06-D3(BJ)": {"highest_filled": -6.91, "lowest_empty": -1.9}}, "dipole_e_Å": -0.94}, {"state": "the arriving gas", "is": "an atom of H", "bonded_neighbours_Å": {"H142": "none"}, "bader_charges_e": {"H142": 0.0}, "moments_muB": {"molecule": 1.0, "H142": 1.0}}, {"state": "the adsorbed complex", "is": "a minimum off the path, the lowest that was found with the gas whole, which may lie at another site", "energy_eV": -0.1, "lengths_Å": {"H142–H126": 2.18, "H142–H132": 2.19}, "stiff_vibrations_per_cm": [3505], "bonded_neighbours_Å": {"H126": "N102 1.02", "H132": "N99 1.02", "H142": "none"}, "bader_charges_e": {"H126": 0.48, "H132": 0.48, "H142": 0.02}, "moments_muB": {"cell": 1.0, "H142": 0.89}, "gap_eV": {"r²SCAN+rVV10": 2.6, "HSE06-D3(BJ)": 4.43}, "dipole_e_Å": -0.95}, {"state": "the path's start", "is": "a minimum", "energy_eV": 0.01, "lengths_Å": {"Si85–H142": 3.24}}, {"state": "intermediate 1", "is": "a minimum", "energy_eV": -0.07, "lengths_Å": {"Si85–H142": 3.51}}, {"state": "the saddle", "is": "a saddle", "energy_eV": 1.21, "lengths_Å": {"Si85–H142": 1.5}, "stiff_vibrations_per_cm": [2091, 3495], "bonded_neighbours_Å": {"Si85": "H142 1.50, F133 1.65, N99 1.74, N94 1.74, N79 2.14", "H142": "Si85 1.50"}, "bader_charges_e": {"Si85": 3.06, "H142": -0.67}, "moments_muB": {"cell": 1.0, "N79": 0.51}, "gap_eV": {"r²SCAN+rVV10": 0.37, "HSE06-D3(BJ)": 1.07}, "dipole_e_Å": -1.19}, {"state": "the path's end", "is": "a minimum", "energy_eV": 1.07, "lengths_Å": {"Si85–H142": 1.48}, "stiff_vibrations_per_cm": [1321, 2245, 3436], "bonded_neighbours_Å": {"Si85": "H142 1.48, F133 1.61, N99 1.71, N94 1.72", "H142": "Si85 1.48"}, "bader_charges_e": {"Si85": 3.05, "H142": -0.66}, "moments_muB": {"cell": 1.0, "N79": 0.75}, "gap_eV": {"r²SCAN+rVV10": 0.94, "HSE06-D3(BJ)": 1.91}, "dipole_e_Å": -1.01, "other_bonds_since_the_reactants": "N79–Si85 parted"}]}, "structures": {"about": "Positions in Å of the reacting groups and the atoms that hold them, with the vacuum along +z. The minima and saddles are r²SCAN+rVV10's. The slab is periodic in its plane, so two bonded atoms may be printed a cell apart.", "the path's start": "N79 2.02 1.41 11.53; Si85 1.55 2.23 12.98; N94 2.19 3.81 13.13; N99 -0.14 2.35 12.94; F133 2.05 1.40 14.25; H142 0.00 0.01 11.19", "the saddle": "N79 1.96 1.42 11.60; Si85 1.49 2.26 13.51; N94 2.22 3.80 13.16; N99 -0.16 2.31 12.94; F133 2.66 1.21 14.00; H142 1.04 2.37 14.94", "the path's end": "N79 2.02 1.38 11.50; Si85 1.26 2.54 13.90; N94 2.14 3.87 13.27; N99 -0.20 2.31 13.05; F133 2.28 1.34 14.24; H142 0.78 2.83 15.27"}, "notes_on_the_results": {"doubts": ["The crystal's own narrow channels run straight through the slab, to its held back. Its lowest empty level lies at its back.", "By the path's end, N79–Si85 parted too. The search didn't ask for that, and the energies include it.", "At the saddle none of the step's own bonds is clearly forming or breaking: each is either well beyond a bond's length or little changed by the unstable mode, in which H142 moves most. So it's either a very loose saddle or that of another motion on the way, such as a group's turning. Values that rest on it are this path's, and a better path may lie lower.", "DFT also followed a path whose top lies 0.14 eV lower. It was passed over for a side reaction or for its product, so there may be an easier way."]}, "run_times": ["search for the step's paths with the learned potential PET-MAD and D3(BJ), 2 runs (142 atoms): 6,779 to 9,048 s each on 16 vCPUs (AMD EPYC).", "starts for a second search with the learned potential PET-MAD and D3(BJ), 2 runs (142 atoms): 285 to 357 s each on 8 vCPUs (AMD EPYC, Intel Xeon).", "searches for saddles and their ends with a learned potential, and not DFT, 2 runs (142 atoms): 17 to 176 s each on one shared H100.", "search for the lowest product with the learned potential PET-MAD and D3(BJ) (142 atoms): 316 s on 16 vCPUs (Intel Xeon).", "single points on a second search's paths with the learned potential PET-MAD and D3(BJ) (142 atoms): 50 s on 4 vCPUs (Intel Xeon).", "single points of a molecule or a capped cluster in HSE06-D3(BJ), ωB97M-V, r²SCAN+rVV10, in a triple-zeta basis, in PySCF, 5 runs (1 to 18 atoms): 7 to 305 s each on 8 vCPUs (AMD EPYC, Intel Xeon).", "CCSD(T) of a molecule or a capped cluster in a triple-zeta basis, with MP2 in a quadruple-zeta one, in PySCF, 4 runs (17 to 18 atoms): 269 to 1,858 s each on 16 vCPUs (AMD EPYC, Intel Xeon).", "CCSD(T) of a molecule or a capped cluster in a triple-zeta basis, with MP2 in a quadruple-zeta one, in PySCF (1 atoms): 4 s on 8 vCPUs (AMD EPYC).", "search for open lines to the bond with the learned potential PET-MAD and D3(BJ) (142 atoms): 470 s on 16 vCPUs (AMD EPYC)."]}